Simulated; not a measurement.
{"formula": "CdIn4As4S", "space_group": "R3m", "property": "point defect", "of": {"defect": "As vacancy", "site": ["As", "3a", 0, 0, 0.9504]}, "method": {"name": "r²SCAN+rVV10 supercell at one k-point, searched from several starting structures in PBEsol, corrected for its size, and set against HSE06's band edges", "program": "VASP 6.6.1, with our DFT code for the band edges and the permittivity, and pydefect 0.10.1 for the correction", "known_error": "Seven anion vacancies' levels were 0.6 eV from measured ones on average; formation energies were 0.5 eV off for Schottky and Frenkel pairs, nearly all in halides, and a like calculation of neutral oxygen vacancies was 0.8 eV off."}, "caution": "Some of these results are doubtful; see the notes after them.", "structure": {"cell": {"a": 4.275, "c": 52.262}, "sites": [["Cd", "3a", 0, 0, 0], ["In", "3a", 0, 0, 0.1996], ["In", "3a", 0, 0, 0.3983], ["In", "3a", 0, 0, 0.6003], ["In", "3a", 0, 0, 0.7988], ["As", "3a", 0, 0, 0.1489], ["As", "3a", 0, 0, 0.5496], ["As", "3a", 0, 0, 0.7481], ["As", "3a", 0, 0, 0.9504], ["S", "3a", 0, 0, 0.3504]], "relaxed_in": "r²SCAN+rVV10", "starting_structure": "a calculated one from the Materials Project"}, "values": {"host_band_gap_eV": 0.47, "stable_charges": [1, 0], "further_charges_may_be_stable": true, "transition_levels": [{"charges": "+1/0", "above_valence_band_eV": 0.47, "below_conduction_band_eV": 0.0, "kind": "shallow donor"}], "formation_energy_with_fermi_level_at_valence_band_top_eV": {"+3": 1.4, "+1": 1.35, "0": 1.81}, "formation_energy_with_fermi_level_in_mid_gap_eV": 1.58, "growth_for_these_energies": {"favours_the_defect": "most", "chemical_potentials_from_elements_at_0_K_eV": {"As": -0.72}, "in_equilibrium_with": ["the phases into which the crystal would decompose, in its place", "elemental In", "solid InAs from the Materials Project"]}, "opposite_growth": {"chemical_potentials_from_elements_at_0_K_eV": {"As": 0.0}, "in_equilibrium_with": ["the phases into which the crystal would decompose, in its place", "elemental As"], "adds_to_formation_energy_eV": 0.72}}, "ground_state": {"method": "r²SCAN+rVV10", "program": "our DFT code", "energy_above_hull_meV_per_atom": 13, "magnetic_order": "none"}, "notes_on_the_results": {"notes": ["Charges from +3 to −1 were calculated, in a supercell of 70 atoms whose images lie 11.3 Å apart. There, at one mean-value k-point, away from Γ, VASP relaxed 16 defect structures with PBEsol, and then, with r²SCAN+rVV10, the best at each charge that the defect held. A relaxation stops, often at its first step in the second functional, once it is predicted to gain under 4 meV more in the first or 8 meV in the second, and that gain is counted. One that runs out of steps may have up to 50 meV left. The size correction (after Kumagai and Oba) uses a static permittivity of 12.6 to 12.9 by axis, from our DFT code's perturbation theory with r²SCAN. That functional gives this crystal a direct gap of only 0.19 eV, so the permittivity is a rough one, from a coarse k-mesh that avoids the points of high symmetry. Of three sites it is on the one that is lowest at a charge of +3, by 0.45 and 0.63 eV in PBEsol. Its other charges were started only there, and on another site its levels may differ. Of the four sites that As has, only three were calculated.", "Aligned by the mean electrostatic potential, HSE06's valence-band top lies 0.14 eV below r²SCAN+rVV10's, and its conduction-band bottom 0.17 eV above r²SCAN+rVV10's, whose gap is 0.16 eV with the supercell's settings. Unless it is said below, a deep level stays put while those edges move, so its depth changes by that edge's shift.", "The level (+1/0) is shallow: no deeper state of its electron was found by a search that began in PBEsol, and a hydrogen-like model with a calculated band mass of 0.059 free-electron masses binds it by under 0.01 eV.", "At a charge of +1, its nearest Cd (at first 2.59 Å away) moves about 0.55 Å outwards, and its 3 nearest In (at first 2.62 Å away) move by up to 0.5 Å outwards and 0.5 Å inwards.", "At a charge of +3 it or the atoms near it can rearrange, but the best such structure that was found misses being stable by 0.05 eV where it comes nearest: its nearest Cd (at first 2.59 Å away) moves about 0.7 Å outwards, and its 3 nearest In (at first 2.62 Å away) move about 0.55 Å outwards.", "These energies put the crystal 13 meV per atom above its competing phases of other formulas, which is within the functional's error, so it is taken as level with them, which narrows the chemical potentials' range or fixes them.", "With the Fermi level at the valence-band top, S on As's site and a distant vacancy of S together cost 0.5 eV less, so there this vacancy may turn into such a pair.", "With the Fermi level at the valence-band top, the formation energy is 1.61 eV at a charge of +2 and 2.54 eV at −1. By these runs those charges are never stable, and in a larger cell the defect may not keep them.", "With so narrow a gap in r²SCAN the bands are far from parabolic, so the band mass is rough, and so is a shallow level's depth.", "The remaining notes are on the crystal's structure and ground state.", "In r²SCAN+rVV10, a gap as narrow as this crystal's is often half the real one, or less."]}, "run_times": {"this_property": ["Our DFT code, r²SCAN single point, 2 runs (10 atoms): 8 s (49 k-points) and 16 s (169 k-points) on 4 vCPUs (AMD EPYC).", "Our DFT code, r²SCAN single point with band energies, 4 runs (10 atoms, 100 k-points): from 12 s (bands at 8 k-points) to 32 s (bands at 55 k-points) on 4 vCPUs, summing to 70 s.", "Our DFT code, HSE06 single point (10 atoms, 64 k-points): 59 s on 16 vCPUs (AMD EPYC).", "Our DFT code, HSE06 single point with band energies (10 atoms, 64 k-points, bands at 3 k-points): 1.8 min on 16 vCPUs (AMD EPYC).", "Our DFT code, r²SCAN DFPT permittivity and Born charges with their ground state (10 atoms, 25 k-points): 3.0 min on 4 vCPUs (AMD EPYC 9R45).", "Our DFT code, r²SCAN DFPT Γ-point phonons with their ground state (10 atoms, 25 k-points): 42 min on 4 vCPUs (Intel Xeon 6975P-C).", "pydefect, finite-size charge corrections, 21 runs: 2 to 5 s each on 4 vCPUs (AMD EPYC), summing to 55 s.", "Its runs, timed or not, include those on the perfect crystal, and any on an element, but not those behind its hull of competing phases."]}}